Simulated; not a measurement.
{"formula": "Li2Ti3O7", "space_group": "P2_1/m", "property": "Seebeck coefficient against doping and temperature", "of": {"carriers": "electrons"}, "method": {"name": "Boltzmann equation at a constant relaxation time, on r²SCAN's bands with spin–orbit coupling", "program": "The DFT code and BoltzTraP2 26.3.1", "known_error": "In our only tests with gaps over 1 eV in r²SCAN, on three oxides and TiCoSb, whose gaps reach 2.2 eV, it fell short of all 14 measured coefficients, typically by a third. Our checks add no k-points between the lines that a note describes, so a value can occasionally be off by several times what they show, above all where many bands cross near an edge, as in a supercell."}, "notes": ["Each mass is that of one parabolic band with as many electrons and the same conductivity or Seebeck coefficient.", "While one sign of carrier conducts, the coefficient depends on how the relaxation time changes with energy, and not on its length. The second set of values has scattering in proportion to the density of states, which in doped crystals missed measurements by more, nearly always falling short, and sometimes had the wrong sign.", "Doping only moves the Fermi level in the static crystal's bands, which is crude at 10²¹ per cm³. Phonon drag and polarons are left out, and whether the crystal can be so doped or so heated isn't calculated.", "The remaining notes are on the crystal's structure and ground state.", "In a wide-gap oxide of Ti, V, Nb, Ta, Mo or W, the gap in r²SCAN is typically 0 to 15% below the measured edge of absorption, by our tests."], "caution": "Some of these results are doubtful; see the notes after them.", "values": {"net_doping_per_cm3": [1e+18, 1e+19, 1e+20, 1e+21], "seebeck_coefficient_microvolt_per_K": {"300 K": [-665, -466, -268, -89], "600 K": [-739, -541, -343, -155], "900 K": [-787, -589, -391, -198]}, "seebeck_coefficient_with_scattering_by_density_of_states_microvolt_per_K": {"300 K": [-648, -450, -251, -56], "600 K": [-703, -504, -306, -109], "900 K": [-744, -546, -348, -151]}, "seebeck_coefficient_by_axis_microvolt_per_K": {"best conducting": {"300 K": [-669, -470, -273, -94], "600 K": [-741, -543, -345, -155], "900 K": [-787, -588, -390, -196]}, "second": {"300 K": [-634, -435, -235, -32], "600 K": [-708, -510, -313, -138], "900 K": [-779, -581, -384, -202]}, "third": {"300 K": [-634, -436, -241, null], "600 K": [-831, -633, -440, -286], "900 K": [-897, -699, -502, -308]}}, "conductivity_over_relaxation_time_1e18_per_ohm_m_s": {"300 K": [0.011, 0.11, 1.1, 8.9], "600 K": [0.0083, 0.083, 0.81, 7.1], "900 K": [0.0061, 0.061, 0.6, 5.3]}, "conductivity_over_relaxation_time_by_axis_1e18_per_ohm_m_s": {"best conducting": {"300 K": [0.029, 0.29, 2.8, 25], "600 K": [0.023, 0.23, 2.2, 20], "900 K": [0.017, 0.17, 1.6, 15]}, "second": {"300 K": [0.0037, 0.037, 0.36, 1.9], "600 K": [0.0021, 0.021, 0.21, 1.5], "900 K": [0.0014, 0.014, 0.14, 1.2]}, "third": {"300 K": [0.00014, 0.0014, 0.013, null], "600 K": [0.00012, 0.0012, 0.012, 0.13], "900 K": [0.00015, 0.0015, 0.015, 0.16]}}, "fermi_level_above_the_conduction_band_bottom_eV": {"300 K": [-0.15, -0.09, -0.02, 0.07], "600 K": [-0.34, -0.23, -0.1, 0.04], "900 K": [-0.57, -0.39, -0.21, -0.02]}, "conductivity_mass_in_electron_masses": {"300 K": [2.6, 2.6, 2.6, 3.2], "600 K": [3.4, 3.4, 3.5, 4.0], "900 K": [4.6, 4.7, 4.7, 5.3]}, "seebeck_mass_in_electron_masses": {"300 K": [3.8, 3.8, 3.7, 3.1], "600 K": [3.3, 3.3, 3.3, 3.2], "900 K": [3.2, 3.2, 3.2, 3.1]}, "highest_power_factor_over_relaxation_time_1e10_W_per_m_K2_s": {"300 K": 9.6, "600 K": 17, "900 K": 21}, "doping_at_that_power_factor_per_cm3": {"300 K": 3e+20, "600 K": 8e+20, "900 K": 1e+21}, "seebeck_coefficient_at_that_power_factor_microvolt_per_K": {"300 K": -175, "600 K": -175, "900 K": -198}, "gap_of_these_bands_eV": 3.54}, "structure": {"cell": {"a": 7.535, "b": 3.727, "c": 9.363, "beta": 97.35}, "sites": [["Li", "2e", 0.0741, 0.25, 0.0939], ["Li", "2e", 0.9004, 0.25, 0.6751], ["Ti", "2e", 0.2345, 0.25, 0.8416], ["Ti", "2e", 0.3348, 0.25, 0.5322], ["Ti", "2e", 0.4473, 0.25, 0.2211], ["O", "2e", 0.0093, 0.25, 0.8756], ["O", "2e", 0.1465, 0.25, 0.6291], ["O", "2e", 0.2432, 0.25, 0.3366], ["O", "2e", 0.3207, 0.25, 0.051], ["O", "2e", 0.4929, 0.25, 0.7425], ["O", "2e", 0.5944, 0.25, 0.4513], ["O", "2e", 0.6957, 0.25, 0.1641]], "relaxed_in": "r²SCAN", "starting_structure": "a calculated one from the Materials Project"}, "ground_state": {"method": "r²SCAN", "program": "dft", "energy_above_hull_meV_per_atom": 20, "magnetic_order": "none"}, "notes_on_the_results": {"notes": ["The bands have a gap of 3.54 eV, against a gap of 3.55 eV without spin–orbit coupling.", "Within 0.3 eV of their bottom, the conduction bands have minima at Γ (one valley), at the zone-boundary point k = (0, 0, 0.5) (one valley, 0.08 eV higher), at the zone-boundary point k = (0.5, 0, −0.5) (one valley, 0.18 eV higher) and at a point near k = (0.08, 0.3, 0.06) (2 valleys, 0.21 eV higher). Here k is in the reciprocal axes of the conventional cell. Valleys with a barrier of under 15 meV between them count as one. Where two bands cross, the interpolation can make the crossing look like a valley.", "The sums count the calculated bands' states within 1.2 eV of the band edges, with BoltzTraP2's limit on the Fermi function's argument (fd._FD_XMAX) set to 60. For the second set, our script finds the mean squared velocity at each energy in bins of 0.005 meV, on up to eight randomly shifted k-meshes.", "BoltzTraP2 interpolated the bands from 747 k-points that symmetry leaves distinct, and misses further points near the edges by about 1 meV. The crystal's lattice planes lie up to 9.3 Å apart, so each k-point near a band edge was put on a line of 16 across the zone, at right angles to those planes. As a check, the sums were repeated with lines of half as many, and with a Fourier series that is smoother from one line to the next, each time with other random shifts. That changes the given tables of Seebeck coefficients and conductivities by 5% or less, with a coefficient's size taken as at least 86 μV/K and at most 500. Any that it changes by over 5%, or doesn't give, is null, as is an axis's coefficient wherever its conductivity is. So is any mass or power factor that rests on one, or itself changes by over 10%, or whose best doping isn't settled.", "The values without an axis are for grains of all orientations side by side. In so low a symmetry the axes are the conductivity's principal ones, which are found anew at each doping and temperature. It can conduct under 5% as well along the third as it does at best, so the coefficient there is of little use.", "The highest power factor is sought among the dopings of 10¹⁷ to 10²¹ per cm³ that give the coefficient the carriers' own sign, and leave the Fermi level within 0.5 eV of the gap. At 900 K it is still rising at one of those limits.", "The remaining notes are on the crystal's structure and ground state.", "Learned potentials relaxed some other structures of this formula and put them higher, and DFT didn't calculate them, so one may still be lower."]}, "run_times": {"this_property": ["r²SCAN+SOC single point with band energies, 2 runs (24 atoms, 36 k-points): 33 s (bands at 44 k-points) and 35 s (bands at 123 k-points) on 16 vCPUs.", "r²SCAN+SOC single point with band energies, 3 runs (24 atoms, 36 k-points): from 55 s (bands at 207 k-points) to 2.2 min (bands at 208 k-points) on 16 vCPUs, summing to 4.3 min.", "BoltzTraP2, band interpolation and Boltzmann transport, 3 runs (24 atoms, 26 bands): from 36 s (383 irreducible k-points) to 43 s (747 irreducible k-points) on 4 vCPUs (AMD EPYC), summing to 2.0 min.", "BoltzTraP2, band interpolation and search for valleys (24 atoms, 26 bands, 131 irreducible k-points): 2 s on 4 vCPUs (AMD EPYC).", "Together these used 94 vCPU-minutes."]}}